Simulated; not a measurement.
{"formula": "MgAlTiS4", "space_group": "Imma", "property": "effective masses", "method": {"name": "r²SCAN without spin–orbit coupling or phonons, as the bare bands' conductivity masses, averaged over each edge's carriers at 300 K", "program": "The DFT code and BoltzTraP2 26.3.1", "known_error": "Our tests don't cover masses that fail their checks, or that are from a gap under 0.1 eV."}, "notes": ["Carrier masses, by BoltzTraP2 on the DFT code's bands in r²SCAN without spin–orbit coupling, whose gap is 0.09 eV. They are averaged over the carriers in all of a band edge's valleys at 300 K, with one relaxation time. Below, k is in the reciprocal axes of the conventional cell. The figures in these notes are only a guide, and aren't given as values.", "The remaining notes are on the crystal's structure and ground state.", "r²SCAN can choose the wrong magnetic order, or give one to a crystal that really has none."], "caution": "Some of these results are doubtful; see the notes after them.", "values": {"electron_mass_mₑ": null, "hole_mass_mₑ": null}, "structure": {"cell": {"a": 7.211, "b": 7.231, "c": 10.476}, "sites": [["Mg", "4e", 0, 0.25, 0.6233], ["Al", "4a", 0, 0, 0], ["Ti", "4c", 0.25, 0.25, 0.25], ["S", "8h", 0, 0.0132, 0.2331], ["S", "8i", 0.226, 0.25, 0.0108]], "relaxed_in": "r²SCAN", "starting_structure": "a calculated one from the Materials Project"}, "ground_state": {"method": "r²SCAN", "program": "dft", "energy_above_hull_meV_per_atom": 63, "magnetic_order": "antiferromagnetic"}, "notes_on_the_results": {"notes": ["Electrons, whose edge lies at Γ: 0.39 mₑ along a, 1.11 along b and 5.42 along c, with a harmonic mean of 0.83. Their density-of-states mass, with all bands and valleys, is 1.15 mₑ. At the edge's own wavevector, the next band of its spin lies 0.30 eV higher. Among the states within 0.1 eV of the edge, that vertical distance falls to about 0.21 eV.", "Holes, whose edge lies at a point near k = (0, 0.11, 1): 2.02 mₑ along c, 3.58 along a and 5.26 along b, with a harmonic mean of 3.11. Their density-of-states mass, with all bands and valleys, is 3.85 mₑ. At the edge's own wavevector, the next band of its spin lies 1.89 eV lower. Among the states within 0.1 eV of the edge, that vertical distance falls to about 1.58 eV.", "With a gap under 0.1 eV the masses are unsure, since a slight error in the levels could close it, or change a light mass greatly.", "The remaining notes are on the crystal's structure and ground state.", "Calculated moments can open a gap as narrow as this crystal's in one that is really a metal, as r²SCAN's do in TaSe₂, though a real gap may also be wider."]}, "run_times": {"this_property": ["r²SCAN single point with band energies, 6 runs (14 atoms, 7×7×7 k-mesh, spin-polarised): from 28 s (bands at 58 k-points) to 43 s (bands at 293 k-points) on 16 vCPUs (AMD EPYC), summing to 3.6 min.", "BoltzTraP2, band interpolation and Boltzmann transport (14 atoms, 6 bands, 663 irreducible k-points): 27 s on 4 vCPUs (AMD EPYC).", "Together these used 59 vCPU-minutes."]}}